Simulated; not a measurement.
{"formula": "Ba2YInO5", "space_group": "Cmc2_1", "property": "Seebeck coefficient against doping and temperature", "of": {"carriers": "holes"}, "method": {"name": "Boltzmann equation at a constant relaxation time, on HSE06's bands with spin–orbit coupling, as our own script fitted them to its levels and r²SCAN's", "program": "The DFT code and BoltzTraP2 26.3.1", "known_error": "In our only tests with gaps over 1 eV in r²SCAN, on three oxides and TiCoSb, whose gaps reach 2.2 eV, it fell short of all 14 measured coefficients, typically by a third. Our checks add no k-points between the lines that a note describes, so a value can occasionally be off by several times what they show, above all where many bands cross near an edge, as in a supercell."}, "notes": ["Each mass is that of one parabolic band with as many holes and the same conductivity or Seebeck coefficient.", "The values without an axis are for grains of all orientations side by side.", "While one sign of carrier conducts, the coefficient depends on how the relaxation time changes with energy, and not on its length. The second set of values has scattering in proportion to the density of states, which in doped crystals missed measurements by more, nearly always falling short, and sometimes had the wrong sign.", "Doping only moves the Fermi level in the static crystal's bands, which is crude at 10²¹ per cm³. Phonon drag and polarons are left out, and whether the crystal can be so doped or so heated isn't calculated.", "The remaining notes are on the crystal's structure and ground state.", "The gap in r²SCAN is typically 20 to 30% too narrow, by our tests."], "caution": "Some of these results are doubtful; see the notes after them.", "values": {"net_doping_per_cm3": [1e+18, 1e+19, 1e+20, 1e+21], "seebeck_coefficient_microvolt_per_K": {"300 K": [686, 489, 298, 147], "600 K": [820, 622, 424, 236], "900 K": [873, 675, 477, 282]}, "seebeck_coefficient_with_scattering_by_density_of_states_microvolt_per_K": {"300 K": [587, 389, 195, 27], "600 K": [719, 521, 324, 138], "900 K": [792, 593, 396, 205]}, "seebeck_coefficient_by_axis_microvolt_per_K": {"a": {"300 K": [703, 505, 313, 151], "600 K": [833, 635, 438, 249], "900 K": [891, 692, 494, 300]}, "b": {"300 K": [701, 503, 315, 179], "600 K": [837, 639, 441, 251], "900 K": [876, 678, 480, 283]}, "c": {"300 K": [668, 470, 279, 125], "600 K": [795, 597, 400, 212], "900 K": [852, 654, null, null]}}, "conductivity_over_relaxation_time_1e18_per_ohm_m_s": {"300 K": [0.0039, 0.039, 0.36, 2.4], "600 K": [0.0018, 0.018, 0.18, 1.6], "900 K": [0.0013, 0.013, 0.13, 1.2]}, "conductivity_over_relaxation_time_by_axis_1e18_per_ohm_m_s": {"a": {"300 K": [0.0035, 0.035, 0.33, 2.4], "600 K": [0.0018, 0.018, 0.18, 1.6], "900 K": [0.0014, 0.014, 0.14, 1.3]}, "b": {"300 K": [0.0028, 0.028, 0.26, 1.9], "600 K": [0.0016, 0.015, 0.15, 1.4], "900 K": [0.0012, 0.012, 0.12, 1.1]}, "c": {"300 K": [0.0054, 0.053, 0.49, 3.0], "600 K": [0.0021, 0.021, 0.2, 1.7], "900 K": [0.0014, 0.013, null, null]}}, "fermi_level_below_the_valence_band_top_eV": {"300 K": [-0.14, -0.08, -0.02, 0.05], "600 K": [-0.38, -0.26, -0.14, -0.01], "900 K": [-0.63, -0.45, -0.27, -0.08]}, "conductivity_mass_in_electron_masses": {"300 K": [7.2, 7.3, 7.8, 12], "600 K": [16, 16, 16, 18], "900 K": [21, 21, 22, 23]}, "seebeck_mass_in_electron_masses": {"300 K": [4.5, 4.5, 4.6, 6.0], "600 K": [6.3, 6.3, 6.3, 6.5], "900 K": [6.3, 6.3, 6.3, 6.3]}, "highest_power_factor_over_relaxation_time_1e10_W_per_m_K2_s": {"300 K": 5.3, "600 K": 8.9, "900 K": 9.8}, "doping_at_that_power_factor_per_cm3": {"300 K": 1e+21, "600 K": 1e+21, "900 K": 1e+21}, "seebeck_coefficient_at_that_power_factor_microvolt_per_K": {"300 K": 147, "600 K": 236, "900 K": 282}, "gap_of_these_bands_eV": 4.03}, "structure": {"cell": {"a": 3.579, "b": 14.394, "c": 11.633}, "sites": [["Ba", "4a", 0, 0.1033, 0], ["Ba", "4a", 0, 0.1434, 0.3968], ["Y", "4a", 0, 0.2171, 0.6766], ["In", "4a", 0, 0.4766, 0.2319], ["O", "4a", 0, 0.055, 0.6467], ["O", "4a", 0, 0.2782, 0.0497], ["O", "4a", 0, 0.3186, 0.2963], ["O", "4a", 0, 0.3722, 0.6927], ["O", "4a", 0, 0.4912, 0.9044]], "relaxed_in": "r²SCAN", "starting_structure": "a calculated one from the Alexandria database"}, "ground_state": {"method": "r²SCAN", "program": "dft", "energy_above_hull_meV_per_atom": 41, "magnetic_order": "none"}, "notes_on_the_results": {"notes": ["The holes are so heavy that they may hop rather than move in bands, which the calculation assumes.", "The bands are r²SCAN's, corrected by a fit to HSE06's own levels at 39 k-points. Near the edges the fit misses a point that is left out of it by about 3 meV, on average.", "The bands have a gap of 4.03 eV, against a gap of 3.08 eV in r²SCAN with spin–orbit coupling.", "Within 0.3 eV of their top, the valence bands have maxima at Γ (one valley), at a point near k = (0.27, 0.01, 0) (2 valleys, 0.07 eV lower), at the zone-boundary point k = (0.5, 0.5, 0) (2 valleys, 0.09 eV lower), at the zone-boundary point k = (0, 1, 0.5) (one valley, 0.09 eV lower) and further off at other points. Here k is in the reciprocal axes of the conventional cell. Valleys with a barrier of under 15 meV between them count as one. Where two bands cross, the interpolation can make the crossing look like a valley.", "The sums count the calculated bands' states within 1.2 eV of the band edges, with BoltzTraP2's limit on the Fermi function's argument (fd._FD_XMAX) set to 60. For the second set, our script finds the mean squared velocity at each energy in bins of 0.005 meV, on up to eight randomly shifted k-meshes.", "BoltzTraP2 interpolated the bands from 504 k-points that symmetry leaves distinct, and misses further points near the edges by about 1 meV. The crystal's lattice planes lie up to 11.6 Å apart, so each k-point near a band edge was put on a line of 16 across the zone, at right angles to those planes. As a check, the sums were repeated with lines of half as many, and with a Fourier series that is smoother from one line to the next, each time with other random shifts. That changes the given tables of Seebeck coefficients and conductivities by 5% or less, with a coefficient's size taken as at least 86 μV/K and at most 500. Any that it changes by over 5%, or doesn't give, is null, as is an axis's coefficient wherever its conductivity is. So is any mass or power factor that rests on one, or itself changes by over 10%, or whose best doping isn't settled.", "The highest power factor is sought among the dopings of 10¹⁷ to 10²¹ per cm³ that give the coefficient the carriers' own sign, and leave the Fermi level within 0.5 eV of the gap. At 300, 600 and 900 K it is still rising at one of those limits."]}, "run_times": {"this_property": ["r²SCAN+SOC single point with band energies, 4 runs (18 atoms, 40 k-points): from 33 s (bands at 27 k-points) to 99 s (bands at 48 k-points) on 16 vCPUs (Intel Xeon), summing to 4.7 min.", "Gaussian-process model of a hybrid's correction to the bands, 3 runs: 1 to 2 s each on 4 vCPUs (AMD EPYC), summing to 4 s.", "HSE06+SOC single point with band energies, 3 runs (18 atoms, 20 k-points, light settings): from 2.5 min (bands at 12 k-points) to 3.4 min (bands at 9 k-points) on 32 vCPUs (Intel Xeon), summing to 8.8 min.", "r²SCAN+SOC single point with band energies, 4 runs (18 atoms, 40 k-points): from 1.9 min (bands at 102 k-points) to 3.5 min (bands at 101 k-points) on 16 vCPUs (Intel Xeon), summing to 10 min.", "BoltzTraP2, band interpolation and Boltzmann transport, 3 runs (18 atoms, 42 bands): from 49 s (504 irreducible k-points) to 64 s (272 irreducible k-points) on 4 vCPUs, summing to 2.8 min.", "BoltzTraP2, band interpolation and search for valleys (18 atoms, 42 bands, 104 irreducible k-points): 6 s on 4 vCPUs (Intel Xeon).", "Together these used 8.9 vCPU-hours."]}}